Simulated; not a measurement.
{"formula": "AgCd2InS4", "space_group": "I-42m", "property": "point defect", "of": {"defect": "In on Cd's site"}, "method": {"name": "HSE06 supercell at one k-point, with the atoms held where r²SCAN+rVV10 left them after a search in PBEsol, and corrected for its size", "program": "VASP 6.6.1, with our DFT code for the band gap and the permittivities, and pydefect 0.10.1 for the correction", "known_error": "This sort of defect wasn't checked systematically, but donors' levels deeper than 0.1 eV were 0.3 eV from measured ones on average, and anion vacancies' 0.5 eV."}, "notes": ["Charges from +1 to −1 were calculated, in a supercell of 48 atoms whose images lie 10.9 Å apart. There, at one mean-value k-point, away from Γ, VASP relaxed eight defect structures with PBEsol, and then, with r²SCAN+rVV10, the best at each charge that the defect held. A relaxation stops, often at its first step in the second functional, once it is predicted to gain under 4 meV more in the first or 8 meV in the second, and that gain is counted. One that runs out of steps may have up to 50 meV left. The size correction (after Kumagai and Oba) uses a static permittivity of 9.1 to 9.3 by axis.", "Only the nearest neighbours are listed, so longer bonds may be left out.", "A shallow level's depth isn't the hybrid's own, since the model takes its mass and permittivity from the study in r²SCAN.", "The remaining notes are on the crystal's structure and ground state.", "r²SCAN+rVV10 puts Cu's and Ag's filled d levels too high, so such a compound's gap is typically 0.6 to 1.1 eV too narrow, and can close."], "values": {"host_band_gap_eV": 1.76, "stable_charges": [1, 0], "transition_levels": [{"charges": "+1/0", "above_valence_band_eV": 1.74, "below_conduction_band_eV": 0.03, "kind": "shallow donor"}]}, "structure": {"cell": {"a": 5.864, "c": 11.463}, "sites": [["Ag", "2a", 0, 0, 0], ["Cd", "4d", 0, 0.5, 0.25], ["In", "2b", 0, 0, 0.5], ["S", "8i", 0.2444, 0.2444, 0.377]], "relaxed_in": "r²SCAN+rVV10", "starting_structure": "a calculated one from the Alexandria database"}, "ground_state": {"method": "r²SCAN+rVV10", "program": "our DFT code", "energy_above_hull_meV_per_atom": 5, "magnetic_order": "none"}, "notes_on_the_results": {"notes": ["VASP then ran HSE06 on two of the defect's structures and on the perfect cell, with the atoms held. Those are the states that were stable in r²SCAN or might become so, and the hybrid hasn't tested any other charge. The valence-band top is the perfect cell's highest level, moved by r²SCAN's step from its k-point to the true top, and the gap of 1.8 eV is HSE06's by our DFT code.", "As the Fermi level rises through the gap, the defect's charge goes from +1 to 0. (+1/0) is shallow: no deeper state of its electron was found, and a hydrogen-like model with a calculated band mass of 0.16 free-electron masses binds it by roughly 0.025 eV. No negative state was found to be stable in the gap.", "Counting from the valence-band top, the study from r²SCAN+rVV10's energies, in the same gap, has (+1/0) shallow, about 0.025 eV from the conduction-band bottom by a hydrogen-like model.", "At a charge of +1, it has 4 S at 2.47 Å, where Cd had 4 S at 2.53 Å.", "At a charge of −1 the extra electrons spread widely from each of the search's usual starting structures that settled in PBEsol, whose conduction band lies too low. So three distorted starting structures were relaxed again at a k-point where that band lies 0.65 eV higher. The lowest structure that kept those electrons localised was relaxed in r²SCAN+rVV10 at the usual k-point, and kept them there too."]}, "run_times": {"this_property": ["Our DFT code, r²SCAN single point, 2 runs (8 atoms): 9 s (75 k-points) and 10 s (200 k-points) on 4 vCPUs (AMD EPYC).", "Our DFT code, r²SCAN single point with band energies, 3 runs (8 atoms): from 7 s (75 k-points, bands at 3 k-points) to 15 s (75 k-points, bands at 49 k-points) on 4 vCPUs (AMD EPYC), summing to 32 s.", "Our DFT code, HSE06 single point (8 atoms, 75 k-points): 25 s on 16 vCPUs (AMD EPYC).", "Our DFT code, r²SCAN DFPT Γ-point phonons, permittivity and Born charges with their ground state (8 atoms, 147 k-points, 8×8×8 k-mesh for the density and further k-points of its own for the field's response): 71 s on 16 vCPUs (AMD EPYC).", "pydefect, finite-size charge corrections, 12 runs: 2 to 3 s each on 4 vCPUs, summing to 32 s.", "Its runs, timed or not, include those on the perfect crystal, and the semilocal search for the defect's structures."]}}